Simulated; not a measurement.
{"formula": "Zr2RhIn", "space_group": "P4/mmm", "property": "plasma frequency and Fermi velocity", "method": {"name": "r²SCAN", "program": "The DFT code and BoltzTraP2 26.3.1", "known_error": "In our tests on 28 metals, its plasma frequencies missed the measured ones by 13% in the median and were mostly too high, most of all in the magnets Fe and FeSn, at 1.7 and 2.6 times the measured."}, "notes": ["BoltzTraP2 interpolated the bands from 144 irreducible k-points. The sums over the Fermi surface are at 300 K, without spin–orbit coupling. The plasma frequency is Drude's, unscreened. All electrons are taken to have one mean free path λ, which isn't calculated. Correlations that make electrons heavier are left out.", "These are the figures of the magnetic order that is given, and can change much with that order."], "caution": "The crystal's structure or ground state is in some doubt; see the notes after the results.", "structure": {"cell": {"a": 3.089, "c": 8.309}, "sites": [["Zr", "2g", 0, 0, 0.2179], ["Rh", "1c", 0.5, 0.5, 0], ["In", "1d", 0.5, 0.5, 0.5]], "relaxed_in": "r²SCAN", "starting_structure": "a calculated one from the Alexandria database"}, "values": {"plasma_frequency_eV": 3.49, "rms_fermi_velocity_1e5_m_per_s": 3.58, "resistivity_times_mean_free_path_1e-16_ohm_m2": 15.6, "lowest_plasma_frequency_eV": 3.48, "highest_plasma_frequency_eV": 3.5, "resistivity_times_mean_free_path_along_best_axis_1e-16_ohm_m2": 15.4, "resistivity_times_mean_free_path_along_worst_axis_1e-16_ohm_m2": 16.1}, "ground_state": {"method": "r²SCAN", "program": "dft", "energy_above_hull_meV_per_atom": 96, "magnetic_order": "antiferromagnetic"}, "notes_on_the_results": {"notes": ["The plasma frequency is 3.48 eV in the ab plane and 3.50 along c, with a root mean square of 3.49. On their own k-mesh, these sums have 0.72 states per eV and atom at the Fermi level.", "The resistivity times λ is 15.4 × 10⁻¹⁶ Ω m² in the ab plane and 16.1 along c, with a harmonic mean of 15.6.", "The remaining notes are on the crystal's structure and ground state.", "DFT often gives a metal weak moments that the real one lacks, so this one's may not be real."]}, "run_times": {"this_property": ["r²SCAN single point with band energies, 3 runs (8 atoms, 1,350 k-points, spin-polarised): from 25 s (bands at 63 k-points) to 60 s (bands at 320 k-points) on 16 vCPUs (Intel Xeon), summing to 1.9 min.", "BoltzTraP2, band interpolation and Boltzmann transport, 2 runs (8 atoms): 7 s (14 bands, 63 irreducible k-points) and 8 s (18 bands, 144 irreducible k-points) on 4 vCPUs (AMD EPYC).", "Together these used 32 vCPU-minutes."]}}